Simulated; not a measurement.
{"material": "amorphous P₀.₉Ti₀.₁O₂.₄₅ on Ge₇Sn", "family": "amorphous insulators on silicon, germanium and other cubic channels", "design": {"channel": "Ge7Sn", "host": "P", "guest": "Ti", "share": 0.1, "nitrogen": 0}, "what": "one periodic stack of amorphous P₀.₉Ti₀.₁O₂.₄₅ and Ge₇Sn(001), with two interfaces", "formula": "Sn12Ti4Ge76O114P36", "method": "A stack is periodic, with two abrupt interfaces on Ge₇Sn(001), and has no native oxide, interlayer, hydrogen or fixed charge. The insulator has just enough extra anions to take the electrons of the faces' cut bonds. The channel is an unstrained, ordered cell of eight atoms, and not a random alloy. The insulator was melted and quenched between the faces by the learned potential PET-MAD, with every mass set to 25 u, under restraints that keep the channel whole, its back bonds free of anions, the anions apart and the film unpolarised. Then r²SCAN relaxed it for up to about eight steps at one k-point, with the channel's inner planes held, and lined up the two sides by the potentials at their atoms. The insulator's edges are medians over 6 cells of the glass alone, which PET-MAD quenched and r²SCAN relaxed. They are from PBE0 with 1/ε∞ of exact exchange, in one snapshot of PET-MAD's zero-point and 300 K vibrations. The channel's edges are HSE06's at r²SCAN's lattice, with the valence edge raised as spin–orbit coupling raises r²SCAN's. The code is our DFT code, but for the channel's lattice and spin–orbit shift and the glass's ε∞, which are VASP's.", "check_against_measurements": {"summary": "This method failed its check, against internal photoemission from one group on 12 channels and photoemission from seven groups on silicon. Between channels, a change in the insulator's conduction edge over the channel's valence edge was 0.68 eV off (root mean square), where 0.5 was allowed and predicting no change gives 0.70. A change of insulator was 0.69 eV off for electrons, against 0.64, and 0.87 for holes, against 0.92. Without silica, both were about twice as far off as predicting no change. Against internal photoemission, the conduction edges of insulators other than silica lay 0.5 eV too low on silicon, on average, and 0.5 eV too high on germanium. Barriers for holes were 0.7 eV too high on average, and Al₂O₃'s and HfO₂'s on silicon 0.9 to 2.3 eV too high. Nine of the alloy channels weren't compared, SiGe among them. The channel's gap, which the barrier for electrons subtracts, is unchecked, as are the density, the permittivity and the bonds.", "properties": {}}, "caveats": ["The potential feels no long-range field, and it sets where the ions near the interface end up, and so the interface's dipole. Melting eight pairs again in r²SCAN moved their mean barriers by up to 0.7 eV, and the standard errors leave that out.", "A stack has a gap if r²SCAN gives it over 0.3 eV at its one k-point. The others are averaged in, and the mean is unsound if they are the majority.", "By our own rule, a cell is partly crystallised if its cations' strongest Bragg peak is over half a perfect crystal's. Glassy ones have 0.15 to 0.4 of it, and some lie between.", "The hybrid's gaps of these glasses can miss those of real films by about 2 eV either way. Silica's is 9.9 eV against a measured 8.9 (Afanas'ev and Stesmans, 2000)."], "caution": "Some of these results are doubtful; see the notes after them.", "this_stack": {"electron_barrier_ev": 2.914, "hole_barrier_ev": 4.543, "r2scan_gap_at_one_k_point_ev": 0.494}, "mean_of_all_stacks": {"electron_barrier_ev": null, "hole_barrier_ev": null, "percent_with_a_gap": 40.0}, "partly_crystallised": false, "strongest_bragg_peak_of_the_cations": 0.25, "mean_atom_of_the_channel_faces": {"bonds_to_insulator_anions": 2.312, "bonds_to_insulator_cations": 0.062, "bonds_along_the_face": 0.0, "share_with_under_four_bonds": 0.0}, "largest_force_left_ev_angstrom": 0.213, "quench_ps": 14.4, "structure_from_learned_potential": {"lattice_angstrom": [[11.592, 0.0, 0.0], [0.0, 11.592, 0.0], [0.0, 0.0, 36.439]], "sites_fractional": [["Ge", 0.9587, 0.9836, 0.4047], ["Ge", 0.2314, 0.2354, 0.3939], ["Ge", 0.0113, 0.4665, 0.3959], ["Ge", 0.2232, 0.8193, 0.4102], ["Ge", 0.4773, 0.9255, 0.4005], ["Ge", 0.767, 0.3595, 0.414], ["Ge", 0.4693, 0.4513, 0.4161], ["Ge", 0.7673, 0.7663, 0.3998], ["Ge", 0.1317, 0.3691, 0.3516], ["Sn", 0.3874, 0.1046, 0.3652], ["Ge", 0.1027, 0.8892, 0.3587], ["Sn", 0.3928, 0.6212, 0.3662], ["Ge", 0.6205, 0.3828, 0.3613], ["Sn", 0.8445, 0.1516, 0.3686], ["Ge", 0.6307, 0.8641, 0.3574], ["Sn", 0.8821, 0.6166, 0.3615], ["Ge", 0.995, 0.2423, 0.3192], ["Ge", 0.2459, 0.9972, 0.3196], ["Ge", 0.0015, 0.7502, 0.3188], ["Ge", 0.2528, 0.5059, 0.3185], ["Ge", 0.504, 0.246, 0.3214], ["Ge", 0.7509, 0.0022, 0.3206], ["Ge", 0.5042, 0.7475, 0.3178], ["Ge", 0.7456, 0.4974, 0.3187], ["Ge", 0.125, 0.125, 0.2797], ["Ge", 0.375, 0.375, 0.2797], ["Ge", 0.125, 0.625, 0.2797], ["Ge", 0.375, 0.875, 0.2797], ["Ge", 0.625, 0.125, 0.2797], ["Ge", 0.875, 0.375, 0.2797], ["Ge", 0.625, 0.625, 0.2797], ["Ge", 0.875, 0.875, 0.2797], ["Ge", 0.0041, 0.9959, 0.2412], ["Ge", 0.2459, 0.2541, 0.2412], ["Ge", 0.0041, 0.4959, 0.2412], ["Ge", 0.2459, 0.7541, 0.2412], ["Ge", 0.5041, 0.9959, 0.2412], ["Ge", 0.7459, 0.2541, 0.2412], ["Ge", 0.5041, 0.4959, 0.2412], ["Ge", 0.7459, 0.7541, 0.2412], ["Ge", 0.125, 0.375, 0.2001], ["Sn", 0.375, 0.125, 0.2001], ["Ge", 0.125, 0.875, 0.2001], ["Sn", 0.375, 0.625, 0.2001], ["Ge", 0.625, 0.375, 0.2001], ["Sn", 0.875, 0.125, 0.2001], ["Ge", 0.625, 0.875, 0.2001], ["Sn", 0.875, 0.625, 0.2001], ["Ge", 0.0041, 0.2541, 0.1591], ["Ge", 0.2459, 0.9959, 0.1591], ["Ge", 0.0041, 0.7541, 0.1591], ["Ge", 0.2459, 0.4959, 0.1591], ["Ge", 0.5041, 0.2541, 0.1591], ["Ge", 0.7459, 0.9959, 0.1591], ["Ge", 0.5041, 0.7541, 0.1591], ["Ge", 0.7459, 0.4959, 0.1591], ["Ge", 0.125, 0.125, 0.1206], ["Ge", 0.375, 0.375, 0.1206], ["Ge", 0.125, 0.625, 0.1206], ["Ge", 0.375, 0.875, 0.1206], ["Ge", 0.625, 0.125, 0.1206], ["Ge", 0.875, 0.375, 0.1206], ["Ge", 0.625, 0.625, 0.1206], ["Ge", 0.875, 0.875, 0.1206], ["Ge", 0.0006, 0.0018, 0.0835], ["Ge", 0.2454, 0.2594, 0.0802], ["Ge", 0.0058, 0.4965, 0.0803], ["Ge", 0.2478, 0.7553, 0.0802], ["Ge", 0.5019, 0.9975, 0.0814], ["Ge", 0.7517, 0.2509, 0.0848], ["Ge", 0.5006, 0.4986, 0.0823], ["Ge", 0.7539, 0.7502, 0.0835], ["Ge", 0.113, 0.369, 0.0363], ["Sn", 0.3768, 0.132, 0.0393], ["Ge", 0.1243, 0.8919, 0.0434], ["Sn", 0.3712, 0.6176, 0.0378], ["Ge", 0.6303, 0.3721, 0.0481], ["Sn", 0.8805, 0.1353, 0.0403], ["Ge", 0.6457, 0.8839, 0.0459], ["Sn", 0.8835, 0.6334, 0.0394], ["Ge", 0.9899, 0.2513, 0.9893], ["Ge", 0.2038, 0.0481, 0.0021], ["Ge", 0.9824, 0.8003, 0.0027], ["Ge", 0.2361, 0.493, 0.9929], ["Ge", 0.5499, 0.2288, 0.0066], ["Ge", 0.7593, 0.9973, 0.9999], ["Ge", 0.5322, 0.7514, 0.0096], ["Ge", 0.7764, 0.4632, 0.0091], ["P", 0.1034, 0.103, 0.7596], ["O", 0.4651, 0.6203, 0.8634], ["P", 0.0151, 0.3359, 0.7577], ["O", 0.109, 0.6591, 0.7999], ["O", 0.6134, 0.2911, 0.5899], ["O", 0.7603, 0.1205, 0.598], ["O", 0.7559, 0.498, 0.4404], ["O", 0.5076, 0.7027, 0.7987], ["O", 0.2823, 0.2142, 0.8512], ["O", 0.5353, 0.3609, 0.453], ["O", 0.5573, 0.8937, 0.6335], ["P", 0.6251, 0.0379, 0.9279], ["P", 0.6909, 0.3922, 0.5673], ["O", 0.2592, 0.6016, 0.848], ["P", 0.5999, 0.2303, 0.8764], ["P", 0.5041, 0.1394, 0.5227], ["O", 0.9218, 0.275, 0.7349], ["O", 0.7245, 0.2596, 0.4485], ["O", 0.2019, 0.4554, 0.8035], ["O", 0.1153, 0.2919, 0.9012], ["P", 0.6682, 0.5885, 0.4518], ["O", 0.4093, 0.8236, 0.8488], ["O", 0.5313, 0.3023, 0.7701], ["P", 0.8126, 0.6877, 0.9113], ["O", 0.2783, 0.7624, 0.9718], ["P", 0.487, 0.7876, 0.5346], ["O", 0.3998, 0.8473, 0.9223], ["O", 0.3738, 0.7795, 0.5182], ["O", 0.0657, 0.7802, 0.9598], ["O", 0.5873, 0.8335, 0.5077], ["O", 0.5645, 0.4467, 0.5447], ["O", 0.1042, 0.173, 0.4178], ["O", 0.589, 0.2086, 0.4965], ["O", 0.5458, 0.6642, 0.5456], ["O", 0.6009, 0.4402, 0.7331], ["P", 0.1242, 0.9169, 0.8065], ["O", 0.614, 0.9362, 0.8977], ["P", 0.9903, 0.2953, 0.9041], ["O", 0.4936, 0.1549, 0.864], ["O", 0.0212, 0.9791, 0.4494], ["O", 0.8493, 0.4618, 0.844], ["O", 0.7151, 0.71, 0.4451], ["O", 0.0649, 0.4421, 0.7443], ["Ti", 0.8387, 0.2932, 0.8247], ["O", 0.1106, 0.5082, 0.4305], ["P", 0.1289, 0.6128, 0.4575], ["P", 0.7016, 0.927, 0.7064], ["Ti", 0.4341, 0.3642, 0.9335], ["O", 0.666, 0.1481, 0.9055], ["P", 0.313, 0.4629, 0.4854], ["O", 0.4683, 0.0881, 0.7481], ["O", 0.1714, 0.589, 0.9544], ["O", 0.4621, 0.0355, 0.6793], ["O", 0.5147, 0.0524, 0.9466], ["O", 0.3929, 0.4704, 0.7632], ["O", 0.4163, 0.3384, 0.7062], ["O", 0.9884, 0.0631, 0.7457], ["O", 0.3321, 0.0322, 0.8861], ["O", 0.3434, 0.4809, 0.4431], ["P", 0.5417, 0.5525, 0.5223], ["O", 0.5548, 0.1173, 0.6236], ["P", 0.5597, 0.0137, 0.6499], ["P", 0.1508, 0.5666, 0.8224], ["O", 0.6134, 0.6967, 0.9692], ["P", 0.1734, 0.7186, 0.9461], ["O", 0.8642, 0.868, 0.4157], ["Ti", 0.2976, 0.8825, 0.8794], ["O", 0.5877, 0.104, 0.5553], ["O", 0.6909, 0.9909, 0.4721], ["O", 0.8972, 0.6338, 0.8812], ["O", 0.2214, 0.879, 0.7769], ["O", 0.7091, 0.498, 0.9651], ["P", 0.6917, 0.8725, 0.8685], ["O", 0.1347, 0.896, 0.5031], ["O", 0.361, 0.9517, 0.6137], ["O", 0.6927, 0.6199, 0.9099], ["P", 0.4671, 0.9948, 0.7219], ["O", 0.7542, 0.3344, 0.538], ["P", 0.6591, 0.3378, 0.7573], ["O", 0.7393, 0.9427, 0.8396], ["O", 0.8798, 0.8989, 0.9888], ["O", 0.7551, 0.8198, 0.6964], ["O", 0.5392, 0.154, 0.4293], ["O", 0.6853, 0.2497, 0.8465], ["P", 0.1492, 0.215, 0.4577], ["Ti", 0.8371, 0.141, 0.7483], ["O", 0.3185, 0.2794, 0.7854], ["O", 0.3681, 0.2257, 0.9158], ["O", 0.2189, 0.6916, 0.4365], ["O", 0.4886, 0.0204, 0.502], ["O", 0.8967, 0.3828, 0.997], ["O", 0.5047, 0.8931, 0.448], ["P", 0.3575, 0.1641, 0.8785], ["O", 0.5353, 0.3021, 0.9649], ["P", 0.6252, 0.5821, 0.9473], ["P", 0.5926, 0.2387, 0.4544], ["O", 0.2742, 0.9754, 0.9618], ["O", 0.7308, 0.0006, 0.9502], ["P", 0.4972, 0.7314, 0.8371], ["O", 0.2042, 0.0509, 0.7362], ["P", 0.434, 0.8496, 0.6092], ["O", 0.9727, 0.3363, 0.7987], ["O", 0.7231, 0.4828, 0.5928], ["O", 0.0089, 0.8704, 0.8044], ["P", 0.137, 0.9696, 0.4712], ["P", 0.356, 0.8722, 0.9601], ["O", 0.4157, 0.7283, 0.6172], ["P", 0.9368, 0.5085, 0.8694], ["O", 0.0832, 0.3007, 0.4777], ["O", 0.345, 0.4692, 0.8958], ["O", 0.8615, 0.6879, 0.9479], ["O", 0.9391, 0.2516, 0.9411], ["O", 0.1989, 0.7582, 0.9073], ["O", 0.9521, 0.4398, 0.9053], ["O", 0.9136, 0.2551, 0.8718], ["O", 0.6451, 0.5716, 0.4939], ["O", 0.6738, 0.0184, 0.6727], ["O", 0.3617, 0.9075, 0.7257], ["P", 0.5795, 0.9401, 0.4802], ["P", 0.4719, 0.3833, 0.7385], ["O", 0.614, 0.7654, 0.8576], ["O", 0.063, 0.5207, 0.8533], ["O", 0.6695, 0.1358, 0.0075], ["O", 0.8306, 0.1621, 0.7962], ["O", 0.3704, 0.8065, 0.3945], ["O", 0.0239, 0.6684, 0.4701], ["O", 0.398, 0.4429, 0.8294], ["O", 0.5712, 0.9073, 0.722], ["O", 0.2094, 0.5575, 0.4886], ["O", 0.4468, 0.8725, 0.9903], ["O", 0.104, 0.137, 0.9805], ["O", 0.7059, 0.2398, 0.7346], ["O", 0.7355, 0.3789, 0.7877], ["O", 0.7866, 0.8079, 0.8935], ["O", 0.2329, 0.9387, 0.4408], ["O", 0.5541, 0.5794, 0.4311], ["O", 0.1264, 0.0565, 0.7995], ["O", 0.3234, 0.4004, 0.968], ["P", 0.6449, 0.1611, 0.5908], ["P", 0.228, 0.9122, 0.734], ["O", 0.3987, 0.1985, 0.5321], ["O", 0.5115, 0.5306, 0.9385], ["O", 0.558, 0.3397, 0.8939], ["O", 0.7591, 0.0084, 0.734], ["O", 0.1171, 0.2336, 0.7599], ["O", 0.1717, 0.1005, 0.4803], ["O", 0.9177, 0.3582, 0.4143], ["O", 0.1886, 0.9024, 0.8433], ["P", 0.367, 0.5283, 0.861], ["O", 0.4281, 0.5492, 0.5019], ["P", 0.3242, 0.3999, 0.794], ["O", 0.5068, 0.8606, 0.5694], ["O", 0.1546, 0.8486, 0.7097], ["O", 0.2715, 0.2568, 0.4423]]}, "structure_after_r2scan": {"lattice_angstrom": [[11.592, 0.0, 0.0], [0.0, 11.592, 0.0], [0.0, 0.0, 36.439]], "sites_fractional": [["Ge", 0.9539, 0.9969, 0.4023], ["Ge", 0.2239, 0.2476, 0.3942], ["Ge", 0.0005, 0.4677, 0.3936], ["Ge", 0.2111, 0.8224, 0.4037], ["Ge", 0.4683, 0.931, 0.3953], ["Ge", 0.7567, 0.3669, 0.4145], ["Ge", 0.4715, 0.4692, 0.4115], ["Ge", 0.7623, 0.7748, 0.3986], ["Ge", 0.1263, 0.3732, 0.3505], ["Sn", 0.3826, 0.1185, 0.3665], ["Ge", 0.0945, 0.9042, 0.3555], ["Sn", 0.3833, 0.6274, 0.3643], ["Ge", 0.6263, 0.3793, 0.3607], ["Sn", 0.8343, 0.1595, 0.3657], ["Ge", 0.6248, 0.8653, 0.3555], ["Sn", 0.8804, 0.6262, 0.3615], ["Ge", 0.9926, 0.241, 0.3183], ["Ge", 0.2479, 0.0036, 0.3191], ["Ge", 0.0034, 0.7544, 0.3176], ["Ge", 0.2525, 0.5061, 0.3174], ["Ge", 0.5051, 0.2476, 0.3208], ["Ge", 0.7509, 0.0019, 0.3196], ["Ge", 0.5015, 0.7462, 0.3162], ["Ge", 0.7471, 0.5004, 0.3188], ["Ge", 0.125, 0.125, 0.2797], ["Ge", 0.375, 0.375, 0.2797], ["Ge", 0.125, 0.625, 0.2797], ["Ge", 0.375, 0.875, 0.2797], ["Ge", 0.625, 0.125, 0.2797], ["Ge", 0.875, 0.375, 0.2797], ["Ge", 0.625, 0.625, 0.2797], ["Ge", 0.875, 0.875, 0.2797], ["Ge", 0.0041, 0.9959, 0.2412], ["Ge", 0.2459, 0.2541, 0.2412], ["Ge", 0.0041, 0.4959, 0.2412], ["Ge", 0.2459, 0.7541, 0.2412], ["Ge", 0.5041, 0.9959, 0.2412], ["Ge", 0.7459, 0.2541, 0.2412], ["Ge", 0.5041, 0.4959, 0.2412], ["Ge", 0.7459, 0.7541, 0.2412], ["Ge", 0.125, 0.375, 0.2001], ["Sn", 0.375, 0.125, 0.2001], ["Ge", 0.125, 0.875, 0.2001], ["Sn", 0.375, 0.625, 0.2001], ["Ge", 0.625, 0.375, 0.2001], ["Sn", 0.875, 0.125, 0.2001], ["Ge", 0.625, 0.875, 0.2001], ["Sn", 0.875, 0.625, 0.2001], ["Ge", 0.0041, 0.2541, 0.1591], ["Ge", 0.2459, 0.9959, 0.1591], ["Ge", 0.0041, 0.7541, 0.1591], ["Ge", 0.2459, 0.4959, 0.1591], ["Ge", 0.5041, 0.2541, 0.1591], ["Ge", 0.7459, 0.9959, 0.1591], ["Ge", 0.5041, 0.7541, 0.1591], ["Ge", 0.7459, 0.4959, 0.1591], ["Ge", 0.125, 0.125, 0.1206], ["Ge", 0.375, 0.375, 0.1206], ["Ge", 0.125, 0.625, 0.1206], ["Ge", 0.375, 0.875, 0.1206], ["Ge", 0.625, 0.125, 0.1206], ["Ge", 0.875, 0.375, 0.1206], ["Ge", 0.625, 0.625, 0.1206], ["Ge", 0.875, 0.875, 0.1206], ["Ge", 0.0014, 0.0018, 0.0833], ["Ge", 0.2438, 0.2609, 0.0797], ["Ge", 0.004, 0.4962, 0.08], ["Ge", 0.2475, 0.7543, 0.0802], ["Ge", 0.4996, 0.9958, 0.0816], ["Ge", 0.7522, 0.2495, 0.0844], ["Ge", 0.5012, 0.4967, 0.0819], ["Ge", 0.7507, 0.7508, 0.0831], ["Ge", 0.1057, 0.3659, 0.0352], ["Sn", 0.3735, 0.1288, 0.0389], ["Ge", 0.1224, 0.8872, 0.0432], ["Sn", 0.3642, 0.6118, 0.0367], ["Ge", 0.6303, 0.3694, 0.0471], ["Sn", 0.8747, 0.1261, 0.0398], ["Ge", 0.6348, 0.877, 0.0448], ["Sn", 0.876, 0.6283, 0.0382], ["Ge", 0.9837, 0.2431, 0.9897], ["Ge", 0.2011, 0.0421, 0.0021], ["Ge", 0.9745, 0.7991, 0.0043], ["Ge", 0.2234, 0.493, 0.9925], ["Ge", 0.5477, 0.2242, 0.0072], ["Ge", 0.7479, 0.9918, 0.001], ["Ge", 0.522, 0.7435, 0.0084], ["Ge", 0.7745, 0.4572, 0.0065], ["P", 0.0658, 0.0897, 0.7516], ["O", 0.4267, 0.617, 0.8638], ["P", 0.9728, 0.3165, 0.7544], ["O", 0.064, 0.6887, 0.8175], ["O", 0.5652, 0.2991, 0.5867], ["O", 0.7111, 0.1289, 0.5977], ["O", 0.7548, 0.5042, 0.442], ["O", 0.4713, 0.6887, 0.7985], ["O", 0.2891, 0.2131, 0.847], ["O", 0.5345, 0.3805, 0.4504], ["O", 0.4986, 0.9012, 0.6276], ["P", 0.6102, 0.0186, 0.929], ["P", 0.6528, 0.4039, 0.5695], ["O", 0.2165, 0.5854, 0.8555], ["P", 0.5869, 0.2097, 0.8794], ["P", 0.4729, 0.1528, 0.5175], ["O", 0.872, 0.2581, 0.7336], ["O", 0.7121, 0.2622, 0.4477], ["O", 0.1785, 0.5173, 0.793], ["O", 0.0993, 0.2715, 0.8946], ["P", 0.6689, 0.5993, 0.4513], ["O", 0.3755, 0.8186, 0.8463], ["O", 0.4842, 0.2886, 0.7716], ["P", 0.7946, 0.6726, 0.9068], ["O", 0.2674, 0.7588, 0.9694], ["P", 0.4576, 0.8023, 0.5277], ["O", 0.3799, 0.8435, 0.9183], ["O", 0.3535, 0.7871, 0.5064], ["O", 0.0531, 0.7796, 0.9607], ["O", 0.5644, 0.8543, 0.5049], ["O", 0.5375, 0.4654, 0.5422], ["O", 0.1008, 0.1633, 0.4124], ["O", 0.5675, 0.2218, 0.4946], ["O", 0.518, 0.6822, 0.5411], ["O", 0.5684, 0.4126, 0.7326], ["P", 0.0949, 0.9227, 0.804], ["O", 0.5995, 0.9208, 0.8974], ["P", 0.9759, 0.2728, 0.9018], ["O", 0.4812, 0.1322, 0.8684], ["O", 0.0154, 0.9747, 0.447], ["O", 0.818, 0.4299, 0.8427], ["O", 0.7216, 0.7187, 0.4454], ["O", 0.0133, 0.4293, 0.7432], ["Ti", 0.8141, 0.2616, 0.8247], ["O", 0.0805, 0.5029, 0.4344], ["P", 0.123, 0.6245, 0.4469], ["P", 0.6548, 0.9181, 0.699], ["Ti", 0.4184, 0.3556, 0.9341], ["O", 0.6569, 0.1297, 0.9079], ["P", 0.3031, 0.4827, 0.4797], ["O", 0.4109, 0.0695, 0.7464], ["O", 0.1574, 0.5878, 0.9528], ["O", 0.4122, 0.0354, 0.6763], ["O", 0.4966, 0.0387, 0.945], ["O", 0.3646, 0.4688, 0.7583], ["O", 0.3784, 0.3187, 0.7062], ["O", 0.948, 0.0459, 0.7421], ["O", 0.3012, 0.0303, 0.8853], ["O", 0.3365, 0.4788, 0.4371], ["P", 0.5249, 0.5689, 0.5183], ["O", 0.5035, 0.1246, 0.6207], ["P", 0.5077, 0.018, 0.646], ["P", 0.1147, 0.5788, 0.8258], ["O", 0.603, 0.684, 0.9684], ["P", 0.1582, 0.7179, 0.9457], ["O", 0.8448, 0.8923, 0.4102], ["Ti", 0.2675, 0.8816, 0.8779], ["O", 0.5444, 0.1121, 0.5523], ["O", 0.6676, 0.0084, 0.4673], ["O", 0.8715, 0.6084, 0.8763], ["O", 0.1872, 0.8731, 0.7741], ["O", 0.6959, 0.4849, 0.9634], ["P", 0.6655, 0.858, 0.8657], ["O", 0.1123, 0.9074, 0.5066], ["O", 0.3063, 0.9667, 0.6046], ["O", 0.6745, 0.6063, 0.9083], ["P", 0.4178, 0.9836, 0.7178], ["O", 0.7264, 0.3514, 0.5417], ["P", 0.617, 0.3109, 0.7594], ["O", 0.7046, 0.9278, 0.8355], ["O", 0.8714, 0.8951, 0.9893], ["O", 0.6998, 0.8116, 0.6847], ["O", 0.5186, 0.1758, 0.4267], ["O", 0.6672, 0.2227, 0.8477], ["P", 0.1281, 0.2009, 0.4549], ["Ti", 0.7961, 0.1188, 0.7469], ["O", 0.242, 0.3065, 0.7844], ["O", 0.3483, 0.2185, 0.9155], ["O", 0.2004, 0.6697, 0.413], ["O", 0.4613, 0.0372, 0.4945], ["O", 0.8928, 0.3797, 0.991], ["O", 0.4891, 0.9003, 0.4432], ["P", 0.344, 0.1582, 0.8781], ["O", 0.5152, 0.2958, 0.9661], ["P", 0.6114, 0.5696, 0.9466], ["P", 0.5783, 0.254, 0.4527], ["O", 0.2659, 0.9711, 0.9608], ["O", 0.7104, 0.9711, 0.9515], ["P", 0.4627, 0.7235, 0.8365], ["O", 0.1574, 0.0277, 0.7268], ["P", 0.378, 0.8639, 0.6008], ["O", 0.9458, 0.3016, 0.7962], ["O", 0.6725, 0.4886, 0.5981], ["O", 0.9758, 0.8867, 0.8022], ["P", 0.1261, 0.9593, 0.4709], ["P", 0.346, 0.8675, 0.9574], ["O", 0.3561, 0.742, 0.6068], ["P", 0.9086, 0.4818, 0.866], ["O", 0.0356, 0.2582, 0.4744], ["O", 0.3322, 0.447, 0.8934], ["O", 0.8524, 0.6818, 0.9418], ["O", 0.9346, 0.2316, 0.9398], ["O", 0.176, 0.7611, 0.9064], ["O", 0.9345, 0.4173, 0.9019], ["O", 0.8946, 0.2283, 0.8707], ["O", 0.6368, 0.5881, 0.4933], ["O", 0.6235, 0.0172, 0.6678], ["O", 0.3174, 0.8896, 0.7184], ["P", 0.5572, 0.9557, 0.4755], ["P", 0.4361, 0.3675, 0.7375], ["O", 0.5794, 0.7552, 0.8568], ["O", 0.0283, 0.4901, 0.8447], ["O", 0.6639, 0.1341, 0.998], ["O", 0.7974, 0.1338, 0.7949], ["O", 0.3593, 0.8164, 0.388], ["O", 0.0345, 0.7101, 0.4553], ["O", 0.3561, 0.4531, 0.8247], ["O", 0.5259, 0.9018, 0.7164], ["O", 0.2124, 0.5932, 0.4779], ["O", 0.4415, 0.8618, 0.9859], ["O", 0.1015, 0.1318, 0.9807], ["O", 0.6551, 0.2078, 0.7372], ["O", 0.6983, 0.3497, 0.7885], ["O", 0.7666, 0.7878, 0.8861], ["O", 0.2206, 0.902, 0.4446], ["O", 0.5592, 0.5942, 0.4282], ["O", 0.1033, 0.0594, 0.7919], ["O", 0.3045, 0.3979, 0.9664], ["P", 0.5969, 0.1696, 0.5887], ["P", 0.1857, 0.8902, 0.7304], ["O", 0.366, 0.2133, 0.5238], ["O", 0.4968, 0.5196, 0.9377], ["O", 0.5471, 0.3218, 0.8953], ["O", 0.7216, 0.9886, 0.7271], ["O", 0.0779, 0.2195, 0.7464], ["O", 0.1794, 0.0881, 0.473], ["O", 0.9063, 0.3568, 0.4098], ["O", 0.1617, 0.9127, 0.8403], ["P", 0.3343, 0.5198, 0.861], ["O", 0.4219, 0.5648, 0.4926], ["P", 0.2788, 0.4236, 0.7891], ["O", 0.4575, 0.8774, 0.5624], ["O", 0.1134, 0.8131, 0.7099], ["O", 0.2394, 0.2734, 0.4437]]}, "definitions": "The barrier for holes is the channel's valence edge less the insulator's, and that for electrons is the insulator's conduction edge less the channel's. By our own rule, the glass's valence edge passes over one filled level for every 20 anions, which in oxides usually puts it 0.2 to 0.7 eV under the highest, and with nitrogen can put it further. Its conduction edge passes over up to as many empty levels that are spread over fewer than ten atoms.", "notes_on_the_results": {"caveats": ["The channel has next to no gap in this calculation, and any that the real one has would lower the barrier for electrons."], "why_null": "Most of this design's stacks have no gap, so charge can cross their interfaces and pin the line-up. The mean barriers are left null, as are those of each stack with no gap."}, "run_times": ["r²SCAN and HSE06 on the channel's crystal in our DFT code (8 atoms): 55 s on 16 vCPUs (Intel Xeon).", "melt, quench and vibrations of the glass with PET-MAD, 6 runs (107 atoms): 1,112 to 1,223 s each on 4 vCPUs (Intel Xeon).", "r²SCAN relaxation of the glass in our DFT code, 6 runs (107 atoms): 499 to 1,211 s each on 16 vCPUs (AMD EPYC, Intel Xeon).", "levels of the glass in our DFT code, once with HSE06 and twice with dielectric-dependent PBE0, 6 runs (107 atoms): 245 to 419 s each on 16 vCPUs (AMD EPYC, Intel Xeon).", "melt and quench of the insulator on the channel with PET-MAD, 10 runs (242 atoms): 540 to 1,627 s each on 16 vCPUs (AMD EPYC, Intel Xeon).", "r²SCAN relaxation of the stack in our DFT code, 10 runs (242 atoms): 403 to 957 s each on 16 vCPUs (AMD EPYC, Intel Xeon)."]}